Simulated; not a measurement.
{"material": "amorphous Nb₀.₈Ho₀.₂O₂.₃ on GaN", "family": "amorphous insulators on GaN and silicon carbide", "design": {"channel": "GaN", "host": "Nb", "guest": "Ho", "share": 0.2, "nitrogen": 0}, "what": "one periodic stack of amorphous Nb₀.₈Ho₀.₂O₂.₃ and GaN(0001), with two interfaces", "formula": "Ga120Ho6Nb24H18N120O78", "method": "Quenched from the melt with the learned potential PET-MAD, and partly relaxed in r²SCAN (our DFT code) with the channel's inner planes held. The barriers use this stack's line-up, HSE06 edges for the channel, and dielectric-dependent PBE0 edges for the vibrating glass. The channel is two mirrored halves, whose backs are capped with hydrogen and face each other across a gap.", "check_against_measurements": {"summary": "Barriers for holes were compared with 18 photoemission values from three groups, mostly of simple oxides on GaN. A change of insulator within one group's values was 0.63 eV off, against 1.03 eV for predicting no change, but among the metal oxides alone it was hardly better than predicting no change. Barriers for electrons failed the same check (1.6 eV off, no better than no change), and oxynitrides, the interface's own dipole and the other properties are unchecked.", "properties": {"barrier for holes": {"bar": "missed, with an error in a change of 0.63 eV, where 0.5 was allowed and predicting no change gives 1.03", "least_change_taken_as_resolved": "0.65 eV"}}, "failed": {"barrier for electrons": "an error in a change of 1.63 eV, against a bar of 0.50 and 1.60 for predicting no change"}}, "known_limit": "Against 12 measured cases on GaN and SiC, ten of this method's conduction edges were within about 0.8 eV, as often high as low. MgO's was about 3 eV too low, and that of an oxide of Al and Ti 1.5 eV too high. So a change in the barrier for electrons between insulators was no better than predicting none. Where our DFT code holds a lanthanide's 4f shell in the core, it uses pslibrary's PAW files with an added f projector. That projector was set by agreement with VASP, so a repeat in VASP isn't wholly independent.", "caveats": ["The learned potential treated Ho as Y. DFT has Ho with its 4f shell in the core, so the edges leave out any 4f levels.", "By our own rule, a cell is partly crystallised if its cations' strongest Bragg peak is over half a perfect crystal's. Glassy ones have 0.15 to 0.4 of it, and some lie between.", "The hybrid's gaps of these glasses can miss those of real films by about 2 eV either way. Silica's is 9.9 eV against a measured 8.9 (Afanas'ev and Stesmans, 2000), and MgO's barriers on GaN are 2.3 eV for holes and 0.1 for electrons, against a measured 1.2 and 2.8 (Supardan and colleagues, 2019)."], "quench_ps": 13.8, "partly_crystallised": false, "strongest_bragg_peak_of_the_cations": 0.349, "barriers_ev": {"electrons": 0.873, "holes": 1.283}, "r2scan_gap_at_one_k_point_ev": 2.304, "largest_force_left_ev_angstrom": 0.067, "structure_from_learned_potential": {"lattice_angstrom": [[9.567, 5.524, 0.0], [-9.567, 5.524, 0.0], [0.0, 0.0, 47.155]], "sites_fractional": [["Ga", 0.0015, 0.4988, 0.5946], ["Ga", 0.165, 0.8289, 0.5938], ["Ga", 0.9972, 0.9946, 0.5969], ["Ga", 0.167, 0.3274, 0.5921], ["Ga", 0.3325, 0.6628, 0.5938], ["Ga", 0.3338, 0.1646, 0.5946], ["Ga", 0.4989, 0.4957, 0.5941], ["Ga", 0.6657, 0.8285, 0.5948], ["Ga", 0.5009, 0.9941, 0.5925], ["Ga", 0.6656, 0.3297, 0.5978], ["Ga", 0.8323, 0.6656, 0.5966], ["Ga", 0.8285, 0.1586, 0.5949], ["N", 0.1672, 0.6643, 0.5808], ["N", 0.3337, 0.9968, 0.5809], ["N", 0.1645, 0.1579, 0.5813], ["N", 0.3323, 0.4965, 0.58], ["N", 0.4993, 0.8273, 0.5805], ["N", 0.5017, 0.3299, 0.5819], ["N", 0.6659, 0.6624, 0.5817], ["N", 0.8329, 0.9951, 0.5811], ["N", 0.6657, 0.1656, 0.5816], ["N", 0.8316, 0.4976, 0.5832], ["N", 0.9988, 0.8302, 0.5819], ["N", 0.9969, 0.3282, 0.582], ["Ga", 0.167, 0.6665, 0.5396], ["Ga", 0.3333, 0.9997, 0.5397], ["Ga", 0.166, 0.1644, 0.5399], ["Ga", 0.3337, 0.4999, 0.5393], ["Ga", 0.5002, 0.8322, 0.5394], ["Ga", 0.5007, 0.3328, 0.5403], ["Ga", 0.6669, 0.6663, 0.5402], ["Ga", 0.8337, 0.9994, 0.5401], ["Ga", 0.667, 0.1675, 0.5401], ["Ga", 0.8325, 0.4998, 0.5409], ["Ga", 0.9995, 0.8332, 0.5404], ["Ga", 0.9991, 0.3326, 0.5401], ["N", 0.0, 0.5, 0.5264], ["N", 0.1667, 0.8333, 0.5264], ["N", 0.0, 0.0, 0.5264], ["N", 0.1667, 0.3333, 0.5264], ["N", 0.3333, 0.6667, 0.5264], ["N", 0.3333, 0.1667, 0.5264], ["N", 0.5, 0.5, 0.5264], ["N", 0.6667, 0.8333, 0.5264], ["N", 0.5, 0.0, 0.5264], ["N", 0.6667, 0.3333, 0.5264], ["N", 0.8333, 0.6667, 0.5264], ["N", 0.8333, 0.1667, 0.5264], ["Ga", 0.0, 0.5, 0.4848], ["Ga", 0.1667, 0.8333, 0.4848], ["Ga", 0.0, 0.0, 0.4848], ["Ga", 0.1667, 0.3333, 0.4848], ["Ga", 0.3333, 0.6667, 0.4848], ["Ga", 0.3333, 0.1667, 0.4848], ["Ga", 0.5, 0.5, 0.4848], ["Ga", 0.6667, 0.8333, 0.4848], ["Ga", 0.5, 0.0, 0.4848], ["Ga", 0.6667, 0.3333, 0.4848], ["Ga", 0.8333, 0.6667, 0.4848], ["Ga", 0.8333, 0.1667, 0.4848], ["N", 0.1667, 0.6667, 0.4713], ["N", 0.3333, 1.0, 0.4713], ["N", 0.1667, 0.1667, 0.4713], ["N", 0.3333, 0.5, 0.4713], ["N", 0.5, 0.8333, 0.4713], ["N", 0.5, 0.3333, 0.4713], ["N", 0.6667, 0.6667, 0.4713], ["N", 0.8333, 1.0, 0.4713], ["N", 0.6667, 0.1667, 0.4713], ["N", 0.8333, 0.5, 0.4713], ["N", 0.0, 0.8333, 0.4713], ["N", 1.0, 0.3333, 0.4713], ["Ga", 0.1667, 0.6667, 0.4298], ["Ga", 0.3333, 1.0, 0.4298], ["Ga", 0.1667, 0.1667, 0.4298], ["Ga", 0.3333, 0.5, 0.4298], ["Ga", 0.5, 0.8333, 0.4298], ["Ga", 0.5, 0.3333, 0.4298], ["Ga", 0.6667, 0.6667, 0.4298], ["Ga", 0.8333, 1.0, 0.4298], ["Ga", 0.6667, 0.1667, 0.4298], ["Ga", 0.8333, 0.5, 0.4298], ["Ga", 0.0, 0.8333, 0.4298], ["Ga", 1.0, 0.3333, 0.4298], ["N", 0.0, 0.5, 0.4162], ["N", 0.1667, 0.8333, 0.4162], ["N", 0.0, 0.0, 0.4162], ["N", 0.1667, 0.3333, 0.4162], ["N", 0.3333, 0.6667, 0.4162], ["N", 0.3333, 0.1667, 0.4162], ["N", 0.5, 0.5, 0.4162], ["N", 0.6667, 0.8333, 0.4162], ["N", 0.5, 0.0, 0.4162], ["N", 0.6667, 0.3333, 0.4162], ["N", 0.8333, 0.6667, 0.4162], ["N", 0.8333, 0.1667, 0.4162], ["Ga", 0.0, 0.5, 0.3747], ["Ga", 0.1667, 0.8333, 0.3747], ["Ga", 0.0, 0.0, 0.3747], ["Ga", 0.1667, 0.3333, 0.3747], ["Ga", 0.3333, 0.6667, 0.3747], ["Ga", 0.3333, 0.1667, 0.3747], ["Ga", 0.5, 0.5, 0.3747], ["Ga", 0.6667, 0.8333, 0.3747], ["Ga", 0.5, 0.0, 0.3747], ["Ga", 0.6667, 0.3333, 0.3747], ["Ga", 0.8333, 0.6667, 0.3747], ["Ga", 0.8333, 0.1667, 0.3747], ["N", 0.1667, 0.6667, 0.3611], ["N", 0.3333, 1.0, 0.3611], ["N", 0.1667, 0.1667, 0.3611], ["N", 0.3333, 0.5, 0.3611], ["N", 0.5, 0.8333, 0.3611], ["N", 0.5, 0.3333, 0.3611], ["N", 0.6667, 0.6667, 0.3611], ["N", 0.8333, 1.0, 0.3611], ["N", 0.6667, 0.1667, 0.3611], ["N", 0.8333, 0.5, 0.3611], ["N", 0.0, 0.8333, 0.3611], ["N", 1.0, 0.3333, 0.3611], ["H", 0.3333, 1.0, 0.3395], ["H", 0.1667, 0.1667, 0.3395], ["H", 0.3333, 0.5, 0.3395], ["H", 0.5, 0.8333, 0.3395], ["H", 0.6667, 0.6667, 0.3395], ["H", 0.6667, 0.1667, 0.3395], ["H", 0.8333, 0.5, 0.3395], ["H", 0.0, 0.8333, 0.3395], ["H", 1.0, 0.3333, 0.3395], ["Ga", 0.9961, 0.4957, 0.0008], ["Ga", 0.1621, 0.8246, 0.9971], ["Ga", 0.9977, 0.0022, 0.0024], ["Ga", 0.1639, 0.3347, 0.0004], ["Ga", 0.3396, 0.6685, 0.998], ["Ga", 0.3274, 0.1628, 0.9974], ["Ga", 0.5011, 0.4974, 0.0013], ["Ga", 0.6708, 0.8366, 0.0046], ["Ga", 0.5034, 0.9987, 0.0005], ["Ga", 0.6661, 0.3311, 0.0001], ["Ga", 0.8335, 0.6649, 0.9991], ["Ga", 0.8353, 0.1683, 0.0014], ["N", 0.169, 0.6632, 0.0123], ["N", 0.3299, 0.9953, 0.0107], ["N", 0.1681, 0.1693, 0.0138], ["N", 0.3349, 0.5007, 0.0127], ["N", 0.4995, 0.8324, 0.0149], ["N", 0.4951, 0.3258, 0.013], ["N", 0.6686, 0.666, 0.0142], ["N", 0.8358, 0.0045, 0.0162], ["N", 0.6661, 0.1658, 0.0146], ["N", 0.8306, 0.4987, 0.0141], ["N", 0.0007, 0.8332, 0.0126], ["N", 0.9998, 0.3342, 0.0153], ["Ga", 0.1676, 0.6664, 0.0542], ["Ga", 0.3325, 0.9993, 0.0537], ["Ga", 0.1679, 0.1679, 0.055], ["Ga", 0.3334, 0.5007, 0.0545], ["Ga", 0.4989, 0.833, 0.0556], ["Ga", 0.499, 0.3313, 0.0546], ["Ga", 0.6675, 0.666, 0.0554], ["Ga", 0.8342, 0.0016, 0.0565], ["Ga", 0.6668, 0.1666, 0.0552], ["Ga", 0.8328, 0.4996, 0.0551], ["Ga", 0.0003, 0.8327, 0.0545], ["Ga", 0.0, 0.3336, 0.0557], ["N", 0.0, 0.5, 0.0686], ["N", 0.1667, 0.8333, 0.0686], ["N", 0.0, 0.0, 0.0686], ["N", 0.1667, 0.3333, 0.0686], ["N", 0.3333, 0.6667, 0.0686], ["N", 0.3333, 0.1667, 0.0686], ["N", 0.5, 0.5, 0.0686], ["N", 0.6667, 0.8333, 0.0686], ["N", 0.5, 0.0, 0.0686], ["N", 0.6667, 0.3333, 0.0686], ["N", 0.8333, 0.6667, 0.0686], ["N", 0.8333, 0.1667, 0.0686], ["Ga", 0.0, 0.5, 0.1102], ["Ga", 0.1667, 0.8333, 0.1102], ["Ga", 0.0, 0.0, 0.1102], ["Ga", 0.1667, 0.3333, 0.1102], ["Ga", 0.3333, 0.6667, 0.1102], ["Ga", 0.3333, 0.1667, 0.1102], ["Ga", 0.5, 0.5, 0.1102], ["Ga", 0.6667, 0.8333, 0.1102], ["Ga", 0.5, 0.0, 0.1102], ["Ga", 0.6667, 0.3333, 0.1102], ["Ga", 0.8333, 0.6667, 0.1102], ["Ga", 0.8333, 0.1667, 0.1102], ["N", 0.1667, 0.6667, 0.1237], ["N", 0.3333, 1.0, 0.1237], ["N", 0.1667, 0.1667, 0.1237], ["N", 0.3333, 0.5, 0.1237], ["N", 0.5, 0.8333, 0.1237], ["N", 0.5, 0.3333, 0.1237], ["N", 0.6667, 0.6667, 0.1237], ["N", 0.8333, 1.0, 0.1237], ["N", 0.6667, 0.1667, 0.1237], ["N", 0.8333, 0.5, 0.1237], ["N", 0.0, 0.8333, 0.1237], ["N", 1.0, 0.3333, 0.1237], ["Ga", 0.1667, 0.6667, 0.1652], ["Ga", 0.3333, 1.0, 0.1652], ["Ga", 0.1667, 0.1667, 0.1652], ["Ga", 0.3333, 0.5, 0.1652], ["Ga", 0.5, 0.8333, 0.1652], ["Ga", 0.5, 0.3333, 0.1652], ["Ga", 0.6667, 0.6667, 0.1652], ["Ga", 0.8333, 1.0, 0.1652], ["Ga", 0.6667, 0.1667, 0.1652], ["Ga", 0.8333, 0.5, 0.1652], ["Ga", 0.0, 0.8333, 0.1652], ["Ga", 1.0, 0.3333, 0.1652], ["N", 0.0, 0.5, 0.1788], ["N", 0.1667, 0.8333, 0.1788], ["N", 0.0, 0.0, 0.1788], ["N", 0.1667, 0.3333, 0.1788], ["N", 0.3333, 0.6667, 0.1788], ["N", 0.3333, 0.1667, 0.1788], ["N", 0.5, 0.5, 0.1788], ["N", 0.6667, 0.8333, 0.1788], ["N", 0.5, 0.0, 0.1788], ["N", 0.6667, 0.3333, 0.1788], ["N", 0.8333, 0.6667, 0.1788], ["N", 0.8333, 0.1667, 0.1788], ["Ga", 0.0, 0.5, 0.2203], ["Ga", 0.1667, 0.8333, 0.2203], ["Ga", 0.0, 0.0, 0.2203], ["Ga", 0.1667, 0.3333, 0.2203], ["Ga", 0.3333, 0.6667, 0.2203], ["Ga", 0.3333, 0.1667, 0.2203], ["Ga", 0.5, 0.5, 0.2203], ["Ga", 0.6667, 0.8333, 0.2203], ["Ga", 0.5, 0.0, 0.2203], ["Ga", 0.6667, 0.3333, 0.2203], ["Ga", 0.8333, 0.6667, 0.2203], ["Ga", 0.8333, 0.1667, 0.2203], ["N", 0.1667, 0.6667, 0.2339], ["N", 0.3333, 1.0, 0.2339], ["N", 0.1667, 0.1667, 0.2339], ["N", 0.3333, 0.5, 0.2339], ["N", 0.5, 0.8333, 0.2339], ["N", 0.5, 0.3333, 0.2339], ["N", 0.6667, 0.6667, 0.2339], ["N", 0.8333, 1.0, 0.2339], ["N", 0.6667, 0.1667, 0.2339], ["N", 0.8333, 0.5, 0.2339], ["N", 0.0, 0.8333, 0.2339], ["N", 1.0, 0.3333, 0.2339], ["H", 0.3333, 1.0, 0.2555], ["H", 0.1667, 0.1667, 0.2555], ["H", 0.3333, 0.5, 0.2555], ["H", 0.5, 0.8333, 0.2555], ["H", 0.6667, 0.6667, 0.2555], ["H", 0.6667, 0.1667, 0.2555], ["H", 0.8333, 0.5, 0.2555], ["H", 0.0, 0.8333, 0.2555], ["H", 1.0, 0.3333, 0.2555], ["O", 0.8417, 0.1979, 0.963], ["O", 0.8635, 0.5074, 0.6796], ["O", 0.3964, 0.7066, 0.9598], ["O", 0.1184, 0.086, 0.7585], ["O", 0.3864, 0.9011, 0.8706], ["O", 0.1038, 0.7399, 0.8956], ["O", 0.0131, 0.2777, 0.8638], ["Nb", 0.3319, 0.9055, 0.789], ["Ho", 0.3925, 0.5044, 0.7696], ["O", 0.1521, 0.6612, 0.6941], ["Nb", 0.5446, 0.6863, 0.7059], ["O", 0.0745, 0.2117, 0.9147], ["Nb", 0.5515, 0.3372, 0.7427], ["O", 0.0191, 0.8882, 0.9227], ["O", 0.8532, 0.7313, 0.8687], ["O", 0.4063, 0.5709, 0.8143], ["O", 0.6611, 0.8361, 0.6338], ["O", 0.8364, 0.6987, 0.6353], ["O", 0.1187, 0.1454, 0.6942], ["O", 0.4889, 0.694, 0.7421], ["O", 0.5706, 0.5081, 0.7394], ["Nb", 0.7217, 0.3099, 0.6744], ["O", 0.6967, 0.9789, 0.8465], ["Nb", 0.3255, 0.4868, 0.651], ["O", 0.5295, 0.4937, 0.9633], ["O", 0.7897, 0.825, 0.8161], ["O", 0.8189, 0.2389, 0.9138], ["O", 0.3003, 0.3641, 0.8665], ["Nb", 0.0342, 0.5102, 0.6717], ["O", 0.149, 0.4208, 0.6746], ["Nb", 0.6648, 0.9746, 0.659], ["O", 0.5949, 0.6615, 0.8616], ["O", 0.9426, 0.9872, 0.8692], ["O", 0.7026, 0.8746, 0.9666], ["O", 0.269, 0.7719, 0.8182], ["O", 0.0295, 0.5224, 0.6329], ["O", 0.5526, 0.3866, 0.8335], ["Nb", 0.0009, 0.6277, 0.9338], ["O", 0.1842, 0.3173, 0.6309], ["Nb", 0.09, 0.1626, 0.7934], ["Nb", 0.5093, 0.2496, 0.807], ["O", 0.3801, 0.1968, 0.7261], ["O", 0.9811, 0.9912, 0.6363], ["O", 0.2518, 0.3788, 0.7345], ["O", 0.8677, 0.3018, 0.8139], ["O", 0.9672, 0.4782, 0.9617], ["O", 0.1386, 0.143, 0.8317], ["O", 0.9951, 0.0358, 0.9641], ["O", 0.425, 0.3237, 0.7784], ["O", 0.4709, 0.4787, 0.6326], ["O", 0.4924, 0.9693, 0.6323], ["Nb", 0.9953, 0.3286, 0.936], ["O", 0.8276, 0.5616, 0.9129], ["O", 0.5112, 0.9525, 0.7809], ["O", 0.6235, 0.1086, 0.6771], ["Nb", 0.6547, 0.1673, 0.9385], ["O", 0.573, 0.142, 0.8277], ["Ho", 0.1594, 0.8339, 0.713], ["Nb", 0.565, 0.8262, 0.9407], ["O", 0.3303, 0.6366, 0.6332], ["O", 0.1732, 0.3467, 0.7895], ["O", 0.0385, 0.5691, 0.8472], ["O", 0.5444, 0.1665, 0.91], ["O", 0.2229, 0.8404, 0.7572], ["O", 0.5638, 0.4478, 0.9047], ["O", 0.891, 0.3018, 0.6788], ["Nb", 0.3433, 0.9895, 0.649], ["O", 0.2752, 0.1375, 0.9583], ["O", 0.3047, 0.6294, 0.8659], ["O", 0.7625, 0.3358, 0.8655], ["O", 0.8065, 0.128, 0.6335], ["O", 0.0013, 0.8405, 0.6862], ["Nb", 0.1186, 0.0797, 0.9353], ["O", 0.8196, 0.9875, 0.6783], ["O", 0.3475, 0.1452, 0.6337], ["O", 0.7204, 0.7238, 0.6924], ["Ho", 0.0054, 0.19, 0.6612], ["O", 0.6456, 0.3263, 0.7102], ["Nb", 0.2232, 0.7591, 0.8586], ["O", 0.6275, 0.7087, 0.9223], ["Nb", 0.4032, 0.5512, 0.8519], ["O", 0.3335, 0.0701, 0.8009], ["O", 0.1846, 0.0817, 0.8908], ["Ho", 0.7096, 0.0799, 0.8041], ["O", 0.1401, 0.8762, 0.8502], ["Nb", 0.0338, 0.8678, 0.8818], ["Nb", 0.6584, 0.5628, 0.9345], ["O", 0.6353, 0.2897, 0.775], ["O", 0.1333, 0.3513, 0.9626], ["Nb", 0.213, 0.2046, 0.727], ["O", 0.5401, 0.9994, 0.9619], ["O", 0.8335, 0.6416, 0.9603], ["O", 0.1862, 0.8426, 0.6331], ["O", 0.6533, 0.3064, 0.9612], ["Ho", 0.5989, 0.0829, 0.8739], ["Nb", 0.1263, 0.1939, 0.8696], ["Nb", 0.8667, 0.8292, 0.6631], ["O", 0.9052, 0.0946, 0.7907], ["Ho", 0.7028, 0.4984, 0.8701], ["O", 0.612, 0.9616, 0.9124], ["Nb", 0.7628, 0.8475, 0.851], ["Nb", 0.9303, 0.3786, 0.8483], ["O", 0.4162, 0.5222, 0.6873], ["O", 0.3219, 0.9817, 0.687], ["O", 0.6697, 0.3237, 0.6374], ["O", 0.5325, 0.825, 0.6859], ["O", 0.0605, 0.5001, 0.916], ["O", 0.1232, 0.7652, 0.9594]]}, "structure_after_r2scan": {"lattice_angstrom": [[9.567, 5.524, 0.0], [-9.567, 5.524, 0.0], [0.0, 0.0, 47.155]], "sites_fractional": [["Ga", 0.0027, 0.5008, 0.5949], ["Ga", 0.1677, 0.8316, 0.5944], ["Ga", 0.9987, 0.9973, 0.5969], ["Ga", 0.1684, 0.3291, 0.5924], ["Ga", 0.3338, 0.6644, 0.5937], ["Ga", 0.3359, 0.1659, 0.5949], ["Ga", 0.4999, 0.4972, 0.594], ["Ga", 0.6673, 0.8307, 0.5949], ["Ga", 0.5023, 0.9954, 0.5925], ["Ga", 0.6676, 0.3319, 0.5979], ["Ga", 0.8338, 0.6678, 0.5966], ["Ga", 0.8302, 0.1606, 0.5951], ["N", 0.1684, 0.6665, 0.581], ["N", 0.3354, 0.9985, 0.5808], ["N", 0.1668, 0.1601, 0.5814], ["N", 0.3333, 0.498, 0.5799], ["N", 0.5009, 0.8287, 0.5805], ["N", 0.5032, 0.3315, 0.5819], ["N", 0.6671, 0.6644, 0.5817], ["N", 0.8343, 0.9971, 0.5811], ["N", 0.6671, 0.1673, 0.5818], ["N", 0.8332, 0.4997, 0.5832], ["N", 0.0011, 0.8326, 0.5822], ["N", 0.9985, 0.3304, 0.5821], ["Ga", 0.167, 0.6669, 0.5398], ["Ga", 0.3334, 0.9999, 0.5397], ["Ga", 0.1663, 0.1646, 0.54], ["Ga", 0.3337, 0.5001, 0.5393], ["Ga", 0.5004, 0.8324, 0.5395], ["Ga", 0.5009, 0.3329, 0.5404], ["Ga", 0.667, 0.6667, 0.5403], ["Ga", 0.8338, 0.9996, 0.5401], ["Ga", 0.6672, 0.1678, 0.5402], ["Ga", 0.8327, 0.5001, 0.541], ["Ga", 0.9998, 0.8335, 0.5406], ["Ga", 0.9993, 0.3329, 0.5402], ["N", 0.0, 0.5, 0.5264], ["N", 0.1667, 0.8333, 0.5264], ["N", 0.0, 0.0, 0.5264], ["N", 0.1667, 0.3333, 0.5264], ["N", 0.3333, 0.6667, 0.5264], ["N", 0.3333, 0.1667, 0.5264], ["N", 0.5, 0.5, 0.5264], ["N", 0.6667, 0.8333, 0.5264], ["N", 0.5, 0.0, 0.5264], ["N", 0.6667, 0.3333, 0.5264], ["N", 0.8333, 0.6667, 0.5264], ["N", 0.8333, 0.1667, 0.5264], ["Ga", 0.0, 0.5, 0.4848], ["Ga", 0.1667, 0.8333, 0.4848], ["Ga", 0.0, 0.0, 0.4848], ["Ga", 0.1667, 0.3333, 0.4848], ["Ga", 0.3333, 0.6667, 0.4848], ["Ga", 0.3333, 0.1667, 0.4848], ["Ga", 0.5, 0.5, 0.4848], ["Ga", 0.6667, 0.8333, 0.4848], ["Ga", 0.5, 0.0, 0.4848], ["Ga", 0.6667, 0.3333, 0.4848], ["Ga", 0.8333, 0.6667, 0.4848], ["Ga", 0.8333, 0.1667, 0.4848], ["N", 0.1667, 0.6667, 0.4713], ["N", 0.3333, 1.0, 0.4713], ["N", 0.1667, 0.1667, 0.4713], ["N", 0.3333, 0.5, 0.4713], ["N", 0.5, 0.8333, 0.4713], ["N", 0.5, 0.3333, 0.4713], ["N", 0.6667, 0.6667, 0.4713], ["N", 0.8333, 1.0, 0.4713], ["N", 0.6667, 0.1667, 0.4713], ["N", 0.8333, 0.5, 0.4713], ["N", 0.0, 0.8333, 0.4713], ["N", 1.0, 0.3333, 0.4713], ["Ga", 0.1667, 0.6667, 0.4298], ["Ga", 0.3333, 1.0, 0.4298], ["Ga", 0.1667, 0.1667, 0.4298], ["Ga", 0.3333, 0.5, 0.4298], ["Ga", 0.5, 0.8333, 0.4298], ["Ga", 0.5, 0.3333, 0.4298], ["Ga", 0.6667, 0.6667, 0.4298], ["Ga", 0.8333, 1.0, 0.4298], ["Ga", 0.6667, 0.1667, 0.4298], ["Ga", 0.8333, 0.5, 0.4298], ["Ga", 0.0, 0.8333, 0.4298], ["Ga", 1.0, 0.3333, 0.4298], ["N", 0.0, 0.5, 0.4162], ["N", 0.1667, 0.8333, 0.4162], ["N", 0.0, 0.0, 0.4162], ["N", 0.1667, 0.3333, 0.4162], ["N", 0.3333, 0.6667, 0.4162], ["N", 0.3333, 0.1667, 0.4162], ["N", 0.5, 0.5, 0.4162], ["N", 0.6667, 0.8333, 0.4162], ["N", 0.5, 0.0, 0.4162], ["N", 0.6667, 0.3333, 0.4162], ["N", 0.8333, 0.6667, 0.4162], ["N", 0.8333, 0.1667, 0.4162], ["Ga", 0.0, 0.5, 0.3747], ["Ga", 0.1667, 0.8333, 0.3747], ["Ga", 0.0, 0.0, 0.3747], ["Ga", 0.1667, 0.3333, 0.3747], ["Ga", 0.3333, 0.6667, 0.3747], ["Ga", 0.3333, 0.1667, 0.3747], ["Ga", 0.5, 0.5, 0.3747], ["Ga", 0.6667, 0.8333, 0.3747], ["Ga", 0.5, 0.0, 0.3747], ["Ga", 0.6667, 0.3333, 0.3747], ["Ga", 0.8333, 0.6667, 0.3747], ["Ga", 0.8333, 0.1667, 0.3747], ["N", 0.1667, 0.6667, 0.3611], ["N", 0.3333, 1.0, 0.3611], ["N", 0.1667, 0.1667, 0.3611], ["N", 0.3333, 0.5, 0.3611], ["N", 0.5, 0.8333, 0.3611], ["N", 0.5, 0.3333, 0.3611], ["N", 0.6667, 0.6667, 0.3611], ["N", 0.8333, 1.0, 0.3611], ["N", 0.6667, 0.1667, 0.3611], ["N", 0.8333, 0.5, 0.3611], ["N", 0.0, 0.8333, 0.3611], ["N", 1.0, 0.3333, 0.3611], ["H", 0.3333, 1.0, 0.3395], ["H", 0.1667, 0.1667, 0.3395], ["H", 0.3333, 0.5, 0.3395], ["H", 0.5, 0.8333, 0.3395], ["H", 0.6667, 0.6667, 0.3395], ["H", 0.6667, 0.1667, 0.3395], ["H", 0.8333, 0.5, 0.3395], ["H", 0.0, 0.8333, 0.3395], ["H", 1.0, 0.3333, 0.3395], ["Ga", 0.9951, 0.4996, 0.0005], ["Ga", 0.161, 0.8288, 0.997], ["Ga", 0.9974, 0.0067, 0.0018], ["Ga", 0.1624, 0.339, 0.9998], ["Ga", 0.3389, 0.6725, 0.9976], ["Ga", 0.3262, 0.1674, 0.9974], ["Ga", 0.5003, 0.5008, 0.001], ["Ga", 0.6696, 0.8399, 0.004], ["Ga", 0.5024, 0.0022, 0.0003], ["Ga", 0.665, 0.3341, 0.0004], ["Ga", 0.8319, 0.6677, 0.9991], ["Ga", 0.8341, 0.1716, 0.0008], ["N", 0.1681, 0.667, 0.012], ["N", 0.3291, 0.9993, 0.0105], ["N", 0.1673, 0.1737, 0.0136], ["N", 0.3339, 0.5042, 0.0124], ["N", 0.4988, 0.8357, 0.0147], ["N", 0.4945, 0.3297, 0.013], ["N", 0.6677, 0.6695, 0.014], ["N", 0.8348, 0.0076, 0.0157], ["N", 0.6656, 0.1687, 0.0144], ["N", 0.83, 0.5019, 0.0141], ["N", 0.9995, 0.8371, 0.0123], ["N", 0.9984, 0.3375, 0.015], ["Ga", 0.1674, 0.6668, 0.054], ["Ga", 0.3323, 0.9999, 0.0537], ["Ga", 0.1677, 0.1684, 0.0548], ["Ga", 0.3331, 0.501, 0.0544], ["Ga", 0.4989, 0.8333, 0.0554], ["Ga", 0.4988, 0.332, 0.0546], ["Ga", 0.6674, 0.6666, 0.0553], ["Ga", 0.8341, 0.0019, 0.0562], ["Ga", 0.6668, 0.1669, 0.0552], ["Ga", 0.8328, 0.5, 0.0551], ["Ga", 0.0001, 0.8335, 0.0544], ["Ga", 0.9998, 0.3338, 0.0555], ["N", 0.0, 0.5, 0.0686], ["N", 0.1667, 0.8333, 0.0686], ["N", 0.0, 0.0, 0.0686], ["N", 0.1667, 0.3333, 0.0686], ["N", 0.3333, 0.6667, 0.0686], ["N", 0.3333, 0.1667, 0.0686], ["N", 0.5, 0.5, 0.0686], ["N", 0.6667, 0.8333, 0.0686], ["N", 0.5, 0.0, 0.0686], ["N", 0.6667, 0.3333, 0.0686], ["N", 0.8333, 0.6667, 0.0686], ["N", 0.8333, 0.1667, 0.0686], ["Ga", 0.0, 0.5, 0.1102], ["Ga", 0.1667, 0.8333, 0.1102], ["Ga", 0.0, 0.0, 0.1102], ["Ga", 0.1667, 0.3333, 0.1102], ["Ga", 0.3333, 0.6667, 0.1102], ["Ga", 0.3333, 0.1667, 0.1102], ["Ga", 0.5, 0.5, 0.1102], ["Ga", 0.6667, 0.8333, 0.1102], ["Ga", 0.5, 0.0, 0.1102], ["Ga", 0.6667, 0.3333, 0.1102], ["Ga", 0.8333, 0.6667, 0.1102], ["Ga", 0.8333, 0.1667, 0.1102], ["N", 0.1667, 0.6667, 0.1237], ["N", 0.3333, 1.0, 0.1237], ["N", 0.1667, 0.1667, 0.1237], ["N", 0.3333, 0.5, 0.1237], ["N", 0.5, 0.8333, 0.1237], ["N", 0.5, 0.3333, 0.1237], ["N", 0.6667, 0.6667, 0.1237], ["N", 0.8333, 1.0, 0.1237], ["N", 0.6667, 0.1667, 0.1237], ["N", 0.8333, 0.5, 0.1237], ["N", 0.0, 0.8333, 0.1237], ["N", 1.0, 0.3333, 0.1237], ["Ga", 0.1667, 0.6667, 0.1652], ["Ga", 0.3333, 1.0, 0.1652], ["Ga", 0.1667, 0.1667, 0.1652], ["Ga", 0.3333, 0.5, 0.1652], ["Ga", 0.5, 0.8333, 0.1652], ["Ga", 0.5, 0.3333, 0.1652], ["Ga", 0.6667, 0.6667, 0.1652], ["Ga", 0.8333, 1.0, 0.1652], ["Ga", 0.6667, 0.1667, 0.1652], ["Ga", 0.8333, 0.5, 0.1652], ["Ga", 0.0, 0.8333, 0.1652], ["Ga", 1.0, 0.3333, 0.1652], ["N", 0.0, 0.5, 0.1788], ["N", 0.1667, 0.8333, 0.1788], ["N", 0.0, 0.0, 0.1788], ["N", 0.1667, 0.3333, 0.1788], ["N", 0.3333, 0.6667, 0.1788], ["N", 0.3333, 0.1667, 0.1788], ["N", 0.5, 0.5, 0.1788], ["N", 0.6667, 0.8333, 0.1788], ["N", 0.5, 0.0, 0.1788], ["N", 0.6667, 0.3333, 0.1788], ["N", 0.8333, 0.6667, 0.1788], ["N", 0.8333, 0.1667, 0.1788], ["Ga", 0.0, 0.5, 0.2203], ["Ga", 0.1667, 0.8333, 0.2203], ["Ga", 0.0, 0.0, 0.2203], ["Ga", 0.1667, 0.3333, 0.2203], ["Ga", 0.3333, 0.6667, 0.2203], ["Ga", 0.3333, 0.1667, 0.2203], ["Ga", 0.5, 0.5, 0.2203], ["Ga", 0.6667, 0.8333, 0.2203], ["Ga", 0.5, 0.0, 0.2203], ["Ga", 0.6667, 0.3333, 0.2203], ["Ga", 0.8333, 0.6667, 0.2203], ["Ga", 0.8333, 0.1667, 0.2203], ["N", 0.1667, 0.6667, 0.2339], ["N", 0.3333, 1.0, 0.2339], ["N", 0.1667, 0.1667, 0.2339], ["N", 0.3333, 0.5, 0.2339], ["N", 0.5, 0.8333, 0.2339], ["N", 0.5, 0.3333, 0.2339], ["N", 0.6667, 0.6667, 0.2339], ["N", 0.8333, 1.0, 0.2339], ["N", 0.6667, 0.1667, 0.2339], ["N", 0.8333, 0.5, 0.2339], ["N", 0.0, 0.8333, 0.2339], ["N", 1.0, 0.3333, 0.2339], ["H", 0.3333, 1.0, 0.2555], ["H", 0.1667, 0.1667, 0.2555], ["H", 0.3333, 0.5, 0.2555], ["H", 0.5, 0.8333, 0.2555], ["H", 0.6667, 0.6667, 0.2555], ["H", 0.6667, 0.1667, 0.2555], ["H", 0.8333, 0.5, 0.2555], ["H", 0.0, 0.8333, 0.2555], ["H", 1.0, 0.3333, 0.2555], ["O", 0.8406, 0.2071, 0.9625], ["O", 0.8629, 0.5129, 0.6801], ["O", 0.3929, 0.7155, 0.9593], ["O", 0.1012, 0.1061, 0.7592], ["O", 0.3747, 0.9194, 0.8703], ["O", 0.0957, 0.7612, 0.8958], ["O", 0.0022, 0.3038, 0.866], ["Nb", 0.3065, 0.9327, 0.7899], ["Ho", 0.378, 0.5156, 0.7682], ["O", 0.1504, 0.6655, 0.6946], ["Nb", 0.5489, 0.6897, 0.7062], ["O", 0.0696, 0.2322, 0.9145], ["Nb", 0.5492, 0.3485, 0.7428], ["O", 0.0192, 0.9116, 0.9235], ["O", 0.8414, 0.7567, 0.8685], ["O", 0.3917, 0.5848, 0.8121], ["O", 0.6667, 0.8427, 0.6338], ["O", 0.8385, 0.705, 0.6349], ["O", 0.1165, 0.152, 0.6946], ["O", 0.4913, 0.7039, 0.7418], ["O", 0.5712, 0.5187, 0.736], ["Nb", 0.7218, 0.3174, 0.675], ["O", 0.6892, 0.0099, 0.8434], ["Nb", 0.3261, 0.4915, 0.651], ["O", 0.5261, 0.5044, 0.9627], ["O", 0.8095, 0.8707, 0.8165], ["O", 0.8155, 0.2562, 0.9137], ["O", 0.2878, 0.3823, 0.8646], ["Nb", 0.0342, 0.5146, 0.6721], ["O", 0.1485, 0.4257, 0.6745], ["Nb", 0.6661, 0.9795, 0.6593], ["O", 0.5841, 0.6905, 0.8586], ["O", 0.9273, 0.0098, 0.8717], ["O", 0.6974, 0.8818, 0.966], ["O", 0.2446, 0.7949, 0.818], ["O", 0.0279, 0.5255, 0.6332], ["O", 0.5387, 0.4174, 0.8337], ["Nb", 0.9939, 0.6408, 0.9336], ["O", 0.1838, 0.3208, 0.6311], ["Nb", 0.0547, 0.1805, 0.7919], ["Nb", 0.4922, 0.2744, 0.8084], ["O", 0.3749, 0.208, 0.7276], ["O", 0.9837, 0.0001, 0.6362], ["O", 0.245, 0.3914, 0.7327], ["O", 0.859, 0.3297, 0.8161], ["O", 0.9635, 0.489, 0.9615], ["O", 0.0973, 0.1619, 0.8308], ["O", 0.9962, 0.0549, 0.9642], ["O", 0.4246, 0.3507, 0.7774], ["O", 0.4703, 0.4832, 0.6323], ["O", 0.4961, 0.971, 0.632], ["Nb", 0.991, 0.3438, 0.9362], ["O", 0.824, 0.5843, 0.9116], ["O", 0.4852, 0.9816, 0.7815], ["O", 0.6196, 0.1133, 0.6757], ["Nb", 0.6508, 0.1768, 0.9381], ["O", 0.5551, 0.1688, 0.8295], ["Ho", 0.1551, 0.8393, 0.7124], ["Nb", 0.5599, 0.8397, 0.9403], ["O", 0.3312, 0.6407, 0.633], ["O", 0.1564, 0.3638, 0.7866], ["O", 0.0132, 0.5925, 0.8493], ["O", 0.5376, 0.1769, 0.9106], ["O", 0.2021, 0.868, 0.7574], ["O", 0.56, 0.4634, 0.9038], ["O", 0.8899, 0.3067, 0.6795], ["Nb", 0.3514, 0.9958, 0.65], ["O", 0.2755, 0.1521, 0.9581], ["O", 0.288, 0.6452, 0.8624], ["O", 0.7433, 0.3542, 0.8667], ["O", 0.8107, 0.1353, 0.6337], ["O", 0.0055, 0.8503, 0.6851], ["Nb", 0.1201, 0.1035, 0.9354], ["O", 0.8231, 0.9963, 0.6782], ["O", 0.3539, 0.149, 0.6339], ["O", 0.7256, 0.7343, 0.6921], ["Ho", 0.0058, 0.1969, 0.6613], ["O", 0.6426, 0.3276, 0.7111], ["Nb", 0.2079, 0.7773, 0.8593], ["O", 0.6216, 0.722, 0.9213], ["Nb", 0.3927, 0.5699, 0.8497], ["O", 0.3135, 0.0998, 0.8028], ["O", 0.1735, 0.1029, 0.8901], ["Ho", 0.6909, 0.1219, 0.8019], ["O", 0.1276, 0.899, 0.8512], ["Nb", 0.0214, 0.8903, 0.8825], ["Nb", 0.6539, 0.5781, 0.9338], ["O", 0.6225, 0.2983, 0.777], ["O", 0.1319, 0.3634, 0.9622], ["Nb", 0.2067, 0.2156, 0.7277], ["O", 0.5376, 0.0067, 0.9616], ["O", 0.8286, 0.6494, 0.9601], ["O", 0.1954, 0.8502, 0.6336], ["O", 0.6508, 0.3129, 0.9616], ["Ho", 0.585, 0.0963, 0.8734], ["Nb", 0.1113, 0.2158, 0.8696], ["Nb", 0.8681, 0.8367, 0.6625], ["O", 0.8747, 0.1268, 0.7849], ["Ho", 0.6978, 0.5259, 0.8693], ["O", 0.6083, 0.9749, 0.9114], ["Nb", 0.7565, 0.8799, 0.8502], ["Nb", 0.9154, 0.4019, 0.851], ["O", 0.4184, 0.5295, 0.6869], ["O", 0.3232, 0.9855, 0.688], ["O", 0.6746, 0.3318, 0.6375], ["O", 0.5382, 0.8297, 0.6857], ["O", 0.0515, 0.5155, 0.9151], ["O", 0.1197, 0.7756, 0.9589]]}, "definitions": "The barrier for holes is the channel's valence edge less the insulator's, and that for electrons is the insulator's conduction edge less the channel's. By our own rule, the glass's valence edge passes over one filled level for every 20 anions, which in oxides usually puts it 0.2 to 0.7 eV under the highest, and with nitrogen can put it further. Its conduction edge passes over up to as many empty levels that are spread over fewer than ten atoms.", "run_times": ["r²SCAN and HSE06 on the channel's crystal in our DFT code (4 atoms): 11 s on 16 vCPUs (Intel Xeon).", "melt, quench and vibrations of the glass with PET-MAD, 6 runs (99 atoms): 928 to 1,948 s each on 4 vCPUs (AMD EPYC, Intel Xeon).", "r²SCAN relaxation of the glass in our DFT code, 6 runs (99 atoms): 305 to 1,123 s each on 16 vCPUs (Intel Xeon).", "levels of the glass in our DFT code, once with HSE06 and twice with dielectric-dependent PBE0, 6 runs (99 atoms): 369 to 822 s each on 16 vCPUs (Intel Xeon).", "melt and quench of the insulator on the channel with PET-MAD, 10 runs (276 atoms): 977 to 2,527 s each on 16 vCPUs (AMD EPYC).", "r²SCAN relaxation of the stack in our DFT code, 10 runs (366 atoms): 427 to 1,225 s each on 16 vCPUs (AMD EPYC, Intel Xeon)."]}